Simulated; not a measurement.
{"formula": "Ag6SeF5", "space_group": "C2/m", "property": "electric field gradients and quadrupole couplings", "method": {"name": "r²SCAN", "program": "dft", "known_error": "In our tests on 74 crystals, 83 quadrupole couplings of various elements lay typically 10% from the measured ones, and within 25% four times in five, though small ones can be far off."}, "notes": ["The gradients are for atoms at rest. Vzz is the tensor's principal value of largest size. A site's number counts its element's sites in the structure's order."], "caution": "Some of these results are doubtful; see the notes after them.", "structure": {"cell": {"a": 6.448, "b": 11.681, "c": 5.252, "beta": 111.6}, "sites": [["Ag", "4i", 0.2376, 0, 0.6936], ["Ag", "8j", 0.2461, 0.1702, 0.2344], ["Se", "2a", 0, 0, 0], ["F", "2d", 0, 0.5, 0.5], ["F", "4g", 0, 0.3466, 0], ["F", "4h", 0, 0.2008, 0.5]], "relaxed_in": "r²SCAN", "starting_structure": "a calculated one from the Alexandria database"}, "values": {"sites": {"Ag1": {"Vzz_1e21_V_per_m2": -5.58, "asymmetry": 0.34, "Vzz_axis": "towards a neighbouring F"}, "Ag2": {"Vzz_1e21_V_per_m2": 4.81, "asymmetry": 0.36, "Vzz_axis": "at 77° to its shortest bond (to F)"}, "Se": {"Vzz_1e21_V_per_m2": -8.35, "asymmetry": 0.91}, "F1": {"Vzz_1e21_V_per_m2": 7.28, "asymmetry": 0.67}, "F2": {"Vzz_1e21_V_per_m2": 3.35, "asymmetry": 0.42}, "F3": {"Vzz_1e21_V_per_m2": 2.17, "asymmetry": 0.67}}}, "ground_state": {"method": "r²SCAN", "program": "dft", "energy_above_hull_meV_per_atom": 24, "magnetic_order": "none"}, "notes_on_the_results": {"notes": ["By Löwdin's projections, Ag1's d orbitals hold 9.87 electrons, and dxy + dx²−y² − (dxz + dyz)/2 − dz² is +0.08, with z along the axis of Vzz; Ag2's d orbitals hold 9.84 electrons, and dxy + dx²−y² − (dxz + dyz)/2 − dz² is −0.06, with z along the axis of Vzz. These counts move charge from anions to cations, so they compare only between sites with like neighbours, and to about 0.03 electron. A positive imbalance makes Vzz more positive, but uneven p orbitals, which aren't counted, often outweigh it.", "At Se, F1, F2 and F3, a coarser mesh of k-points may change the gradient by up to a quarter, or by 0.04 × 10²¹ V/m² where it is small.", "Where the asymmetry is near 1, Vzz's sign and axis say little."]}, "run_times": {"this_property": ["r²SCAN single point with electric field gradients, 2 runs (12 atoms): 18 s (525 k-points) and 24 s (1,080 k-points) on 16 vCPUs (AMD EPYC).", "r²SCAN single point (12 atoms, 525 k-points): 22 s on 16 vCPUs (AMD EPYC).", "Together these used 17 vCPU-minutes."]}}